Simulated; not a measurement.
{"series": "Ions by the loss of H from BHX2, in the gas", "what_changes": "the ligand X", "about": "These values are gathered from the members' own records, and the series may have further members that aren't given here. A pair of members is compared in the methods that have both. The methods disagree on it if two put it in opposite orders, each by more than any stated margin, and it's otherwise too close to tell if one is within that margin. Signs are counted likewise. A percentage is null where the mean size is within the margin. Agreement between methods doesn't show that they're right.", "quantities": [{"quantity": "the threshold at 0 K of dissociative attachment, with the electron on what is lost, in eV", "methods_and_checks": ["A threshold is the least energy that an electron has to bring for the parts at rest, with no barrier or resonance calculated, and a negative one means that the step gives out energy. Single points in PySCF, in a triple-zeta basis with diffuse functions (quadruple zeta for CCSD(T)), on ωB97X-D3(BJ) structures, with a shared spin–orbit shift and, unless the value is vertical, zero-point energy. A member may never have been made. Each ion has the lowest form that any start reached. Other isomers weren't searched for, and may lie lower. Thresholds of attachment aren't checked against measurements."], "members": [{"member": "e⁻ + BHMe2 → BMe2 + H⁻ (X = Me)", "ωB97M-V": 3.69, "PBE0-D3(BJ)": 3.64, "r²SCAN-D4": 3.51, "B2GP-PLYP-D3(BJ)": 3.83, "CCSD(T)": 3.7}, {"member": "e⁻ + BHEt2 → BEt2 + H⁻ (X = Et)", "ωB97M-V": 3.69, "PBE0-D3(BJ)": 3.63, "r²SCAN-D4": 3.51, "B2GP-PLYP-D3(BJ)": 3.82, "CCSD(T)": 3.69}, {"member": "e⁻ + BH(iPr)2 → B(iPr)2 + H⁻ (X = iPr, isopropyl)", "ωB97M-V": 3.71, "PBE0-D3(BJ)": 3.65, "r²SCAN-D4": 3.53, "B2GP-PLYP-D3(BJ)": 3.84, "CCSD(T)": 3.7}, {"member": "e⁻ + BH(tBu)2 → B(tBu)2 + H⁻ (X = tBu, tert-butyl)", "ωB97M-V": 3.68, "PBE0-D3(BJ)": 3.61, "r²SCAN-D4": 3.49, "B2GP-PLYP-D3(BJ)": 3.8, "CCSD(T)": 3.66}, {"member": "e⁻ + BHF2 → BF2 + H⁻ (X = F)", "ωB97M-V": 3.9, "PBE0-D3(BJ)": 3.85, "r²SCAN-D4": 3.71, "B2GP-PLYP-D3(BJ)": 4.04, "CCSD(T)": 3.92}, {"member": "e⁻ + BHCl2 → BCl2 + H⁻ (X = Cl)", "ωB97M-V": 3.75, "PBE0-D3(BJ)": 3.69, "r²SCAN-D4": 3.53, "B2GP-PLYP-D3(BJ)": 3.87, "CCSD(T)": 3.74}, {"member": "e⁻ + BHBr2 → BBr2 + H⁻ (X = Br)", "ωB97M-V": 3.7, "PBE0-D3(BJ)": 3.64, "r²SCAN-D4": 3.48, "B2GP-PLYP-D3(BJ)": 3.81, "CCSD(T)": 3.67}, {"member": "e⁻ + BHI2 → BI2 + H⁻ (X = I)", "ωB97M-V": 3.62, "PBE0-D3(BJ)": 3.55, "r²SCAN-D4": 3.39, "B2GP-PLYP-D3(BJ)": 3.72, "CCSD(T)": 3.56}, {"member": "e⁻ + BH(NH2)2 → B(NH2)2 + H⁻ (X = NH2, amido)", "ωB97M-V": 3.85, "PBE0-D3(BJ)": 3.78, "r²SCAN-D4": 3.65, "B2GP-PLYP-D3(BJ)": 3.99, "CCSD(T)": 3.85}, {"member": "e⁻ + BH(NHMe)2 → B(NHMe)2 + H⁻ (X = NHMe, methylamido)", "ωB97M-V": 3.89, "PBE0-D3(BJ)": 3.8, "r²SCAN-D4": 3.67, "B2GP-PLYP-D3(BJ)": 4.0, "CCSD(T)": 3.87}, {"member": "e⁻ + BH(NMe2)2 → B(NMe2)2 + H⁻ (X = NMe2, dimethylamido)", "ωB97M-V": 3.8, "PBE0-D3(BJ)": 3.73, "r²SCAN-D4": 3.59, "B2GP-PLYP-D3(BJ)": 3.92, "CCSD(T)": 3.78}, {"member": "e⁻ + BH(OH)2 → B(OH)2 + H⁻ (X = OH, hydroxo)", "ωB97M-V": 3.79, "PBE0-D3(BJ)": 3.74, "r²SCAN-D4": 3.61, "B2GP-PLYP-D3(BJ)": 3.94, "CCSD(T)": 3.8}, {"member": "e⁻ + BH(OMe)2 → B(OMe)2 + H⁻ (X = OMe, methoxo)", "ωB97M-V": 3.85, "PBE0-D3(BJ)": 3.77, "r²SCAN-D4": 3.65, "B2GP-PLYP-D3(BJ)": 3.97, "CCSD(T)": 3.85}], "agreement": {"margin": 0.05, "all methods": {"on_each_member's_sign": {"agree": 13, "disagree": 0}, "on_each_pair's_order": {"agree": 50, "disagree": 0, "too_close_to_tell": 28}}, "PBE0-D3(BJ) against ωB97M-V": {"on_each_member's_sign": {"agree": 13, "disagree": 0}, "on_each_pair's_order": {"agree": 52, "disagree": 0, "too_close_to_tell": 26}, "mean_difference": -0.0646, "mean_absolute_difference_as_percent_of_the_mean_size": 1.7, "mean_absolute_difference_in_changes_between_members_as_percent_of_their_mean_size": 12.8}, "r²SCAN-D4 against ωB97M-V": {"on_each_member's_sign": {"agree": 13, "disagree": 0}, "on_each_pair's_order": {"agree": 50, "disagree": 0, "too_close_to_tell": 28}, "mean_difference": -0.2, "mean_absolute_difference_as_percent_of_the_mean_size": 5.3, "mean_absolute_difference_in_changes_between_members_as_percent_of_their_mean_size": 20.1}, "B2GP-PLYP-D3(BJ) against ωB97M-V": {"on_each_member's_sign": {"agree": 13, "disagree": 0}, "on_each_pair's_order": {"agree": 51, "disagree": 0, "too_close_to_tell": 27}, "mean_difference": 0.125, "mean_absolute_difference_as_percent_of_the_mean_size": 3.3, "mean_absolute_difference_in_changes_between_members_as_percent_of_their_mean_size": 16.0}, "CCSD(T) against ωB97M-V": {"on_each_member's_sign": {"agree": 13, "disagree": 0}, "on_each_pair's_order": {"agree": 51, "disagree": 0, "too_close_to_tell": 27}, "mean_difference": -0.01, "mean_absolute_difference_as_percent_of_the_mean_size": 0.4, "mean_absolute_difference_in_changes_between_members_as_percent_of_their_mean_size": 22.0}}}, {"quantity": "the threshold at 0 K of dissociative ionisation, in eV", "methods_and_checks": ["A threshold is the least energy that an electron has to bring for the parts at rest, with no barrier or resonance calculated, and a negative one means that the step gives out energy. Single points in PySCF, in a triple-zeta basis with diffuse functions (quadruple zeta for CCSD(T)), on ωB97X-D3(BJ) structures, with a shared spin–orbit shift and, unless the value is vertical, zero-point energy. A member may never have been made. Each ion has the lowest form that any start reached. Other isomers weren't searched for, and may lie lower. The check that follows covers only the members that are marked as within it. On 16 measured thresholds of dissociative ionisation (of halomethanes, three hydrides and three carbonyls), ωB97M-V is off by a mean of 0.25 eV (2.1%), which passes the limit of 3% that was set beforehand, as do its trends."], "members": [{"member": "e⁻ + BHMe2 → BMe2⁺ + H + 2 e⁻ (X = Me)", "ωB97M-V": 10.32, "PBE0-D3(BJ)": 10.3, "r²SCAN-D4": 10.3, "B2GP-PLYP-D3(BJ)": 10.34, "CCSD(T)": 10.49}, {"member": "e⁻ + BHEt2 → BEt2⁺ + H + 2 e⁻ (X = Et)", "ωB97M-V": 10.19, "PBE0-D3(BJ)": 10.13, "r²SCAN-D4": 10.16, "B2GP-PLYP-D3(BJ)": 10.17, "CCSD(T)": 10.34}, {"member": "e⁻ + BH(iPr)2 → B(iPr)2⁺ + H + 2 e⁻ (X = iPr, isopropyl)", "ωB97M-V": 10.03, "PBE0-D3(BJ)": 9.95, "r²SCAN-D4": 9.99, "B2GP-PLYP-D3(BJ)": 10.0, "CCSD(T)": 10.18}, {"member": "e⁻ + BH(tBu)2 → B(tBu)2⁺ + H + 2 e⁻ (X = tBu, tert-butyl)", "ωB97M-V": 9.81, "PBE0-D3(BJ)": 9.7, "r²SCAN-D4": 9.73, "B2GP-PLYP-D3(BJ)": 9.74, "CCSD(T)": 9.94}, {"member": "e⁻ + BHCl2 → BCl2⁺ + H + 2 e⁻ (X = Cl)", "ωB97M-V": 11.72, "PBE0-D3(BJ)": 11.71, "r²SCAN-D4": 11.69, "B2GP-PLYP-D3(BJ)": 11.68, "CCSD(T)": 11.8}, {"member": "e⁻ + BHBr2 → BBr2⁺ + H + 2 e⁻ (X = Br)", "ωB97M-V": 11.47, "PBE0-D3(BJ)": 11.43, "r²SCAN-D4": 11.41, "B2GP-PLYP-D3(BJ)": 11.39, "CCSD(T)": 11.51}, {"member": "e⁻ + BHI2 → BI2⁺ + H + 2 e⁻ (X = I)", "ωB97M-V": 11.12, "PBE0-D3(BJ)": 11.02, "r²SCAN-D4": 10.98, "B2GP-PLYP-D3(BJ)": 10.94, "CCSD(T)": 11.08}, {"member": "e⁻ + BH(NH2)2 → B(NH2)2⁺ + H + 2 e⁻ (X = NH2, amido)", "ωB97M-V": 10.27, "PBE0-D3(BJ)": 10.26, "r²SCAN-D4": 10.28, "B2GP-PLYP-D3(BJ)": 10.27, "CCSD(T)": 10.4}, {"member": "e⁻ + BH(NHMe)2 → B(NHMe)2⁺ + H + 2 e⁻ (X = NHMe, methylamido)", "ωB97M-V": 9.87, "PBE0-D3(BJ)": 9.83, "r²SCAN-D4": 9.87, "B2GP-PLYP-D3(BJ)": 9.81, "CCSD(T)": 9.96}, {"member": "e⁻ + BH(NMe2)2 → B(NMe2)2⁺ + H + 2 e⁻ (X = NMe2, dimethylamido)", "ωB97M-V": 9.38, "PBE0-D3(BJ)": 9.32, "r²SCAN-D4": 9.36, "B2GP-PLYP-D3(BJ)": 9.28, "CCSD(T)": 9.44}, {"member": "e⁻ + BH(OH)2 → B(OH)2⁺ + H + 2 e⁻ (X = OH, hydroxo)", "ωB97M-V": 11.19, "PBE0-D3(BJ)": 11.18, "r²SCAN-D4": 11.2, "B2GP-PLYP-D3(BJ)": 11.19, "CCSD(T)": 11.34}, {"member": "e⁻ + BH(OMe)2 → B(OMe)2⁺ + H + 2 e⁻ (X = OMe, methoxo)", "ωB97M-V": 10.49, "PBE0-D3(BJ)": 10.47, "r²SCAN-D4": 10.52, "B2GP-PLYP-D3(BJ)": 10.41, "CCSD(T)": 10.6}], "agreement": {"margin": 0.05, "all methods": {"on_each_member's_sign": {"agree": 12, "disagree": 0}, "on_each_pair's_order": {"agree": 64, "disagree": 0, "too_close_to_tell": 2}}, "PBE0-D3(BJ) against ωB97M-V": {"on_each_member's_sign": {"agree": 12, "disagree": 0}, "on_each_pair's_order": {"agree": 65, "disagree": 0, "too_close_to_tell": 1}, "mean_difference": -0.0467, "mean_absolute_difference_as_percent_of_the_mean_size": 0.4, "mean_absolute_difference_in_changes_between_members_as_percent_of_their_mean_size": 4.8}, "r²SCAN-D4 against ωB97M-V": {"on_each_member's_sign": {"agree": 12, "disagree": 0}, "on_each_pair's_order": {"agree": 65, "disagree": 0, "too_close_to_tell": 1}, "mean_difference": -0.0308, "mean_absolute_difference_as_percent_of_the_mean_size": 0.4, "mean_absolute_difference_in_changes_between_members_as_percent_of_their_mean_size": 6.1}, "B2GP-PLYP-D3(BJ) against ωB97M-V": {"on_each_member's_sign": {"agree": 12, "disagree": 0}, "on_each_pair's_order": {"agree": 65, "disagree": 0, "too_close_to_tell": 1}, "mean_difference": -0.0533, "mean_absolute_difference_as_percent_of_the_mean_size": 0.5, "mean_absolute_difference_in_changes_between_members_as_percent_of_their_mean_size": 7.3}, "CCSD(T) against ωB97M-V": {"on_each_member's_sign": {"agree": 12, "disagree": 0}, "on_each_pair's_order": {"agree": 64, "disagree": 0, "too_close_to_tell": 2}, "mean_difference": 0.102, "mean_absolute_difference_as_percent_of_the_mean_size": 1.0, "mean_absolute_difference_in_changes_between_members_as_percent_of_their_mean_size": 7.8}}}, {"quantity": "the threshold at 0 K of dissociative attachment, with the electron on what remains, in eV", "methods_and_checks": ["A threshold is the least energy that an electron has to bring for the parts at rest, with no barrier or resonance calculated, and a negative one means that the step gives out energy. Single points in PySCF, in a triple-zeta basis with diffuse functions (quadruple zeta for CCSD(T)), on ωB97X-D3(BJ) structures, with a shared spin–orbit shift and, unless the value is vertical, zero-point energy. A member may never have been made. Each ion has the lowest form that any start reached. Other isomers weren't searched for, and may lie lower. Thresholds of attachment aren't checked against measurements."], "members": [{"member": "e⁻ + BHMe2 → BMe2⁻ + H (X = Me)", "ωB97M-V": 4.4, "PBE0-D3(BJ)": 4.34, "r²SCAN-D4": 4.34, "B2GP-PLYP-D3(BJ)": 4.39, "CCSD(T)": 4.26}, {"member": "e⁻ + BHEt2 → BEt2⁻ + H (X = Et)", "ωB97M-V": 4.17, "PBE0-D3(BJ)": 4.11, "r²SCAN-D4": 4.11, "B2GP-PLYP-D3(BJ)": 4.15, "CCSD(T)": 4.04}, {"member": "e⁻ + BH(iPr)2 → B(iPr)2⁻ + H (X = iPr, isopropyl)", "ωB97M-V": 4.19, "PBE0-D3(BJ)": 4.14, "r²SCAN-D4": 4.12, "B2GP-PLYP-D3(BJ)": 4.19, "CCSD(T)": 4.07}, {"member": "e⁻ + BH(tBu)2 → B(tBu)2⁻ + H (X = tBu, tert-butyl)", "note": "The methods disagree on the spin of B(tBu)2⁻: the triplet is lower in PBE0-D3(BJ) and r²SCAN-D4, by up to 0.18 eV. The relaxed B(tBu)2⁻ is taken as the singlet in every method.", "ωB97M-V": 4.32, "PBE0-D3(BJ)": 4.3, "r²SCAN-D4": 4.28, "B2GP-PLYP-D3(BJ)": 4.34, "CCSD(T)": 4.2}, {"member": "e⁻ + BHCl2 → BCl2⁻ + H (X = Cl)", "ωB97M-V": 3.08, "PBE0-D3(BJ)": 3.11, "r²SCAN-D4": 3.12, "B2GP-PLYP-D3(BJ)": 3.16, "CCSD(T)": 3.02}, {"member": "e⁻ + BHBr2 → BBr2⁻ + H (X = Br)", "ωB97M-V": 2.77, "PBE0-D3(BJ)": 2.77, "r²SCAN-D4": 2.78, "B2GP-PLYP-D3(BJ)": 2.83, "CCSD(T)": 2.68}, {"member": "e⁻ + BHI2 → BI2⁻ + H (X = I)", "ωB97M-V": 2.42, "PBE0-D3(BJ)": 2.41, "r²SCAN-D4": 2.4, "B2GP-PLYP-D3(BJ)": 2.48, "CCSD(T)": 2.32}, {"member": "e⁻ + BH(NH2)2 → B(NH2)2⁻ + H (X = NH2, amido)", "ωB97M-V": 4.56, "PBE0-D3(BJ)": 4.47, "r²SCAN-D4": 4.46, "B2GP-PLYP-D3(BJ)": 4.52, "CCSD(T)": 4.41}, {"member": "e⁻ + BH(NHMe)2 → B(NHMe)2⁻ + H (X = NHMe, methylamido)", "ωB97M-V": 4.48, "PBE0-D3(BJ)": 4.37, "r²SCAN-D4": 4.35, "B2GP-PLYP-D3(BJ)": 4.45, "CCSD(T)": 4.37}, {"member": "e⁻ + BH(NMe2)2 → B(NMe2)2⁻ + H (X = NMe2, dimethylamido)", "ωB97M-V": 4.58, "PBE0-D3(BJ)": 4.54, "r²SCAN-D4": 4.5, "B2GP-PLYP-D3(BJ)": 4.6, "CCSD(T)": 4.5}, {"member": "e⁻ + BH(OH)2 → B(OH)2⁻ + H (X = OH, hydroxo)", "ωB97M-V": 3.99, "PBE0-D3(BJ)": 3.99, "r²SCAN-D4": 4.01, "B2GP-PLYP-D3(BJ)": 4.05, "CCSD(T)": 3.96}, {"member": "e⁻ + BH(OMe)2 → B(OMe)2⁻ + H (X = OMe, methoxo)", "ωB97M-V": 4.07, "PBE0-D3(BJ)": 4.04, "r²SCAN-D4": 4.06, "B2GP-PLYP-D3(BJ)": 4.14, "CCSD(T)": 4.06}], "agreement": {"margin": 0.05, "all methods": {"on_each_member's_sign": {"agree": 12, "disagree": 0}, "on_each_pair's_order": {"agree": 58, "disagree": 0, "too_close_to_tell": 8}}, "PBE0-D3(BJ) against ωB97M-V": {"on_each_member's_sign": {"agree": 12, "disagree": 0}, "on_each_pair's_order": {"agree": 61, "disagree": 0, "too_close_to_tell": 5}, "mean_difference": -0.0367, "mean_absolute_difference_as_percent_of_the_mean_size": 1.1, "mean_absolute_difference_in_changes_between_members_as_percent_of_their_mean_size": 5.9}, "r²SCAN-D4 against ωB97M-V": {"on_each_member's_sign": {"agree": 12, "disagree": 0}, "on_each_pair's_order": {"agree": 61, "disagree": 0, "too_close_to_tell": 5}, "mean_difference": -0.0417, "mean_absolute_difference_as_percent_of_the_mean_size": 1.4, "mean_absolute_difference_in_changes_between_members_as_percent_of_their_mean_size": 7.7}, "B2GP-PLYP-D3(BJ) against ωB97M-V": {"on_each_member's_sign": {"agree": 12, "disagree": 0}, "on_each_pair's_order": {"agree": 61, "disagree": 0, "too_close_to_tell": 5}, "mean_difference": 0.0225, "mean_absolute_difference_as_percent_of_the_mean_size": 1.0, "mean_absolute_difference_in_changes_between_members_as_percent_of_their_mean_size": 6.3}, "CCSD(T) against ωB97M-V": {"on_each_member's_sign": {"agree": 12, "disagree": 0}, "on_each_pair's_order": {"agree": 61, "disagree": 0, "too_close_to_tell": 5}, "mean_difference": -0.095, "mean_absolute_difference_as_percent_of_the_mean_size": 2.4, "mean_absolute_difference_in_changes_between_members_as_percent_of_their_mean_size": 6.3}}}]}